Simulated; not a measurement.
{"formula": "Y3Co7Zn2", "space_group": "R-3m", "property": "orbital make-up of the electronic states", "method": {"name": "r²SCAN, with Löwdin's projections of the states", "program": "our DFT code", "known_error": "In our tests on 61 crystals, our DFT code and VASP agreed within 0.05 eV on a centre and 1 point on a share nine times in ten, but another choice of orbitals often changes a share by 10 to 60% of itself, and typically moves a centre by 0.1 eV, or by 0.3 for an early metal's d and 0.7 for a metal's p."}, "notes": ["Our DFT code projects the states on free atoms' orbitals, made orthogonal by Löwdin's method, and our own script averages over energy, so counts and shares are approximate.", "A shell's centre is the mean energy of the middle 80% of its filled states, over all its element's atoms, and its marks are the means around their 10% and 90% points. Its count includes its share of the bonds, so a formally empty shell has one too.", "In our tests against measurement (in arXiv:1505.05245 and arXiv:2007.11150), r²SCAN put the d states of Zn and Cd 1.6 to 3.2 eV too high.", "Energies are from the Fermi level, and states are counted down to −12 eV, or −17 for Y 4d and Zn 3d. A shell may have gaps between its marks, so its centre is a mean and needn't be a level. Weight in a distant band can pull a mark far out, and the centre too.", "Densities of states are of both spins, and are converged to about 5%, except beside narrow peaks and in dips. Those at the Fermi level are averaged over about 0.1 eV, so beside a steep edge they take in its tail.", "The rest of the states lies in shells that aren't named, such as most elements' outer s, or in no orbital, as between the atoms. Most metals' empty p shells aren't projected on, so their neighbours' counts and shares take in part of that weight.", "The d shell of Y is wide enough to take in part of the neighbours' states, so its weight in the filled states and at the Fermi level can be too high.", "The remaining notes are on the crystal's structure and ground state.", "r²SCAN puts the magnetic metals Cr, Fe and Co too low in energy beside many of their compounds, so one that has been made can seem unstable, most of all where that element is among its competing phases.", "r²SCAN can give a metal moments that are too large, or that the real one lacks, and can choose the wrong order."], "values": {"filled_shells": {"Y 4d": {"electrons_per_atom": 2.4, "centre_eV": -2.43, "lower_mark_eV": -5.1, "upper_mark_eV": -0.6}, "Co 3d": {"electrons_per_atom": 7.8, "centre_eV": -2.41, "lower_mark_eV": -3.9, "upper_mark_eV": -0.9}, "Zn 3d": {"electrons_per_atom": 9.9, "centre_eV": -7.59, "lower_mark_eV": -7.8, "upper_mark_eV": -7.2}}, "states_at_the_fermi_level_per_eV_per_atom": 0.49, "mean_states_per_eV_per_atom_in_ranges_from_the_fermi_level": {"−1.5 to 0 eV": 0.89, "−0.3 to 0 eV": 0.64, "0 to 0.3 eV": 0.59, "0 to 1.5 eV": 0.87}, "shares_at_the_fermi_level_percent": {"Co 3d": 66, "Y 4d": 16, "the rest": 18}, "states_at_the_fermi_level_per_eV_per_atom_of_its_element": {"Y 4d": 0.31, "Co 3d": 0.55, "Zn 3d": 0.009}}, "structure": {"cell": {"a": 5.015, "c": 25.058}, "sites": [["Y", "3a", 0, 0, 0], ["Y", "6c", 0, 0, 0.14], ["Co", "3b", 0, 0, 0.5], ["Co", "18h", 0.168, 0.832, 0.2508], ["Zn", "6c", 0, 0, 0.3326]], "relaxed_in": "r²SCAN", "starting_structure": "a calculated one from the Alexandria database"}, "ground_state": {"method": "r²SCAN", "program": "our DFT code", "energy_above_hull_meV_per_atom": 51, "magnetic_order": "ferromagnetic"}, "notes_on_the_results": {"notes": ["Within 1.5 eV of the Fermi level the density of states, per eV and atom and averaged over about 0.1 eV, is highest (1.47) at the lower end of that range. Within 1.5 eV of the Fermi level it is lowest (0.48) at +0.05 eV."]}, "run_times": {"this_property": ["Our DFT code, r²SCAN single point with density of states (12 atoms, 8×8×8 k-mesh, 15×15×15 k-mesh for the density of states, spin-polarised): 88 s on 16 vCPUs (AMD EPYC)."]}}